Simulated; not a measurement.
{"formula": "SrCa4O5", "space_group": "C2/m", "property": "phonon spectrum", "method": {"name": "harmonic phonons by finite displacements in r²SCAN", "program": "The DFT code for the forces and phonopy 4.13 for the interpolation, with our own scripts for the force constants and sums", "known_error": "In our tests of r²SCAN on insulators without moments, the highest optical frequency at Γ, without any longitudinal shift, was typically 1.3% from the measured one (91 crystals) and the entropy at 298 K 1.2% (62), with nine in ten within about 6 and 4%, but one soft polar mode was 30% too low."}, "notes": ["The force constants are from frozen waves at 12 distinct wavevectors, on a superlattice that is at least 15 Å across.", "The LO–TO splitting is from Born charges and ε∞ found by perturbation theory with r²SCAN.", "The optical frequencies at Γ are without the shift of the longitudinal modes.", "The sums over the modes are given whether or not the crystal survives to each temperature, and leave out anharmonicity and thermal expansion.", "An instability between the calculated wavevectors could be missed, as could a weak one to a uniform strain.", "The Debye temperature is that of a Debye spectrum with the same mean frequency, and can lie far from the usual one, which rests on the sound waves.", "The dispersion's lines are in the reciprocal axes of the conventional cell, and run from Γ up to the wave that doubles the primitive cell. A point with * is interpolated, which is least sure for the lowest branches, and can make a real mode imaginary. At ζ = 0 the longitudinal modes have their shift for that direction.", "Wavevectors q are in the reciprocal axes of the conventional cell.", "The remaining notes are on the crystal's structure and ground state.", "The gap in r²SCAN is typically 20 to 30% too narrow, by our tests."], "values": {"has_imaginary_modes": false, "highest_frequency_cm-1": 553, "optical_frequencies_at_gamma_cm-1": [132, 155, 175, 178, 180, 184, 190, 216, 231, 245, 251, 263, 268, 269, 291, 291, 293, 314, 320, 331, 337, 337, 340, 438, 438, 456, 477], "highest_longitudinal_frequency_at_gamma_cm-1": 553, "frequencies_at_zone_boundary_cm-1": {"q = (0, 0, 1/2)": [85, 88, 100, 105, 143, 160, 163, 167, 178, 194, 225, 241, 249, 259, 264, 269, 277, 280, 293, 314, 316, 334, 337, 351, 352, 398, 403, 471, 509, 543], "q = (1, 0, 1/2)": [105, 111, 123, 137, 137, 147, 175, 178, 184, 196, 207, 217, 240, 240, 251, 263, 274, 287, 289, 290, 307, 320, 327, 331, 352, 424, 439, 473, 504, 532], "q = (1, 0, 0)": [107, 116, 133, 140, 145, 145, 153, 173, 186, 195, 221, 235, 253, 254, 256, 261, 271, 278, 287, 290, 307, 319, 320, 320, 330, 384, 482, 495, 498, 529], "q = (1/2, 1/2, 0)": [137, 141, 163, 174, 189, 194, 203, 205, 216, 233, 254, 261, 265, 274, 283, 283, 290, 301, 310, 314, 320, 327, 335, 340, 353, 384, 415, 416, 453, 469], "q = (1/2, 1/2, 1/2)": [138, 141, 160, 178, 190, 203, 208, 212, 214, 238, 245, 261, 267, 272, 274, 282, 292, 298, 302, 317, 322, 339, 340, 356, 360, 382, 383, 428, 438, 476]}, "dispersion_cm-1": {"(ζ, 0, 0)": {"ζ = 0": [0, 0, 0, 132, 155, 175, 178, 180, 184, 190, 216, 245, 245, 260, 263, 269, 288, 291, 293, 314, 316, 327, 331, 337, 340, 436, 438, 448, 477, 552], "ζ = 1/2*": [70, 72, 116, 130, 142, 161, 168, 170, 190, 193, 204, 248, 250, 257, 261, 264, 280, 287, 291, 306, 317, 319, 321, 325, 334, 403, 461, 464, 501, 544], "ζ = 1": [107, 116, 133, 140, 145, 145, 153, 173, 186, 195, 221, 235, 253, 254, 256, 261, 271, 278, 287, 290, 307, 319, 320, 320, 330, 384, 482, 495, 498, 529]}, "(0, ζ, 0)": {"ζ = 0": [0, 0, 0, 133, 155, 175, 178, 180, 184, 190, 216, 231, 251, 263, 268, 269, 283, 291, 291, 302, 320, 331, 337, 337, 340, 438, 438, 456, 477, 546], "ζ = 1/2*": [139, 141, 161, 177, 190, 196, 205, 209, 220, 226, 251, 260, 264, 269, 280, 289, 293, 304, 308, 308, 324, 327, 343, 346, 350, 382, 389, 437, 449, 469], "ζ = 1": [107, 116, 133, 140, 145, 145, 153, 173, 186, 195, 221, 235, 253, 254, 256, 261, 271, 278, 287, 290, 307, 319, 320, 320, 330, 384, 482, 495, 498, 529]}, "(0, 0, ζ)": {"ζ = 0": [0, 0, 0, 132, 155, 175, 178, 180, 184, 190, 216, 245, 246, 263, 267, 269, 289, 291, 293, 300, 314, 331, 336, 337, 340, 429, 438, 453, 477, 552], "ζ = 1/4*": [48, 50, 83, 123, 135, 165, 169, 177, 190, 204, 213, 245, 246, 258, 262, 275, 278, 286, 293, 310, 314, 331, 337, 343, 346, 409, 422, 463, 495, 549], "ζ = 1/2": [85, 88, 100, 105, 143, 160, 163, 167, 178, 194, 225, 241, 249, 259, 264, 269, 277, 280, 293, 314, 316, 334, 337, 351, 352, 398, 403, 471, 509, 543]}}, "density_of_states": {"bin_width_cm-1": 40, "percent_of_modes": [0, 1, 3, 9, 13, 10, 17, 16, 14, 3, 4, 5, 3, 1]}, "mean_frequency_cm-1": 277, "mean_frequency_by_element_cm-1": {"Sr": 161, "Ca": 231, "O": 337}, "debye_temperature_of_the_mean_frequency_K": 531, "widest_gap_cm-1": 0, "zero_point_energy_meV_per_atom": 51.5, "vibrational_free_energy_meV_per_atom": {"50 K": 51, "100 K": 50, "200 K": 41, "298 K": 23, "600 K": -72, "1000 K": -255}, "vibrational_entropy_J_per_K_mol_atoms": {"50 K": 0.7, "100 K": 4.2, "200 K": 13.7, "298 K": 21.5, "600 K": 37.5, "1000 K": 50.0}, "isochoric_heat_capacity_J_per_K_mol_atoms": {"50 K": 2.1, "100 K": 9.0, "200 K": 17.9, "298 K": 21.3, "600 K": 23.9, "1000 K": 24.6}, "isochoric_specific_heat_at_298_K_J_per_g_K": 0.649, "mean_on_site_force_constant_N_per_m": {"Sr": 157, "Ca": 140, "O": 114}, "rms_displacement_along_one_axis_at_298_K_Å": {"Sr": 0.069, "Ca": 0.073, "O": 0.08}, "rms_displacement_along_one_axis_at_0_K_Å": {"Sr": 0.037, "Ca": 0.045, "O": 0.058}, "rms_displacement_by_axis_at_298_K_Å": {"Sr": {"a": 0.07, "b": 0.069, "c": 0.069}, "Ca": {"a": 0.072, "b": 0.073, "c": 0.073}, "O": {"a": 0.079, "b": 0.079, "c": 0.08}}}, "structure": {"cell": {"a": 11.429, "b": 3.44, "c": 8.452, "beta": 119.49}, "sites": [["Sr", "2a", 0, 0, 0], ["Ca", "4i", 0.1979, 0, 0.7962], ["Ca", "4i", 0.399, 0, 0.5952], ["O", "2c", 0, 0, 0.5], ["O", "4i", 0.2039, 0, 0.3082], ["O", "4i", 0.3951, 0, 0.1074]], "relaxed_in": "r²SCAN", "starting_structure": "a calculated one from the Alexandria database"}, "ground_state": {"method": "r²SCAN", "program": "dft", "energy_above_hull_meV_per_atom": 20, "magnetic_order": "none"}, "notes_on_the_results": {"notes": ["The zone's boundary is listed only where a wave doubles the cell. The softest mode there has 66% of its kinetic energy on Sr, 21% on Ca and 12% on O, and moves the atoms mostly along b. Sr moves furthest.", "The spectrum has no gap wider than 6 cm⁻¹."]}, "run_times": {"this_property": ["r²SCAN single point, 91 runs: from 9 s (10 atoms, 96 k-points) to 34 s (20 atoms, 48 k-points) on 4 vCPUs, summing to 35 min.", "r²SCAN single point, 70 runs: from 8 s (30 atoms, 32 k-points) to 60 s (60 atoms, 16 k-points) on 16 vCPUs, summing to 23 min.", "r²SCAN DFPT permittivity and Born charges with their ground state (10 atoms, 81 k-points, further k-points of its own for the field's response): 9 s on 16 vCPUs (AMD EPYC).", "phonopy, phonon spectrum and thermal properties from given force constants (10 atoms): 3 s on 4 vCPUs (Intel Xeon).", "phonopy, phonon density of states from given force constants (10 atoms): 3 s on 4 vCPUs (Intel Xeon).", "phonopy, phonon dispersion from given force constants (10 atoms): 2 s on 4 vCPUs (Intel Xeon).", "Together these used 8.4 vCPU-hours."]}}